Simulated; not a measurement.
{"formula": "Bi3B5O12", "space_group": "Pnma", "property": "point defect", "of": {"defect": "F on O's site", "site": ["O", "4c", 0.3399, 0.25, 0.1476]}, "method": {"name": "HSE06 supercell at one k-point, with the atoms held where r²SCAN+rVV10 left them after a search in PBEsol, and corrected for its size", "program": "VASP 6.6.1, with our DFT code for the band gap and the permittivities, and pydefect 0.10.1 for the correction"}, "notes": ["Only the nearest neighbours are listed, so longer bonds may be left out.", "In such a compound of Bi, HSE06's gap may be too wide as well as too narrow, and the levels' depths err with it.", "The remaining notes are on the crystal's structure and ground state.", "Without spin–orbit coupling, a wide gap in r²SCAN+rVV10 of an oxide of Bi is typically within about 10% of the measured edge of absorption.", "With spin–orbit coupling a gap in r²SCAN+rVV10 is usually too narrow, so it needn't be nearer the real one than the gap without."], "caution": "The crystal's structure or ground state is in some doubt; see the notes after the results.", "values": {"host_band_gap_eV": 4.7, "stable_charges": [1, -1], "further_charges_may_be_stable": true, "transition_levels": [{"charges": "+1/-1", "above_valence_band_eV": 3.95, "below_conduction_band_eV": 0.75}]}, "structure": {"cell": {"a": 6.524, "b": 7.714, "c": 18.446}, "sites": [["Bi", "4c", 0.0374, 0.25, 0.1857], ["Bi", "8d", 0.0136, 0.5149, 0.5968], ["B", "4c", 0.2043, 0.25, 0.9888], ["B", "4c", 0.3315, 0.25, 0.4812], ["B", "4c", 0.4352, 0.25, 0.6109], ["B", "8d", 0.1285, 0.5954, 0.2313], ["O", "4c", 0.0291, 0.25, 0.0405], ["O", "4c", 0.1378, 0.25, 0.9141], ["O", "4c", 0.1849, 0.25, 0.4265], ["O", "4c", 0.276, 0.25, 0.5532], ["O", "4c", 0.3399, 0.25, 0.1476], ["O", "4c", 0.3789, 0.25, 0.7692], ["O", "8d", 0.1126, 0.5932, 0.1569], ["O", "8d", 0.1488, 0.057, 0.2666], ["O", "8d", 0.1739, 0.5914, 0.5011]], "relaxed_in": "r²SCAN+rVV10", "starting_structure": "a calculated one from the Materials Project"}, "ground_state": {"method": "r²SCAN+rVV10", "program": "our DFT code", "energy_above_hull_meV_per_atom": 16, "magnetic_order": "none"}, "notes_on_the_results": {"notes": ["Charges from +1 to −1 were calculated, in a supercell of 160 atoms whose images lie 10.1 Å apart. There, at one mean-value k-point, away from Γ, VASP relaxed 14 defect structures with PBEsol, and then, with r²SCAN+rVV10, the best at each charge that the defect held. A relaxation stops, often at its first step in the second functional, once it is predicted to gain under 4 meV more in the first or 8 meV in the second, and that gain is counted. One that runs out of steps may have up to 50 meV left. The size correction (after Kumagai and Oba) uses a static permittivity of 9.3 to 16.3 by axis. Of three sites it is on the one that is lowest at a charge of +1, by 1.52 and 2.71 eV in PBEsol. Its other charges were started only there, and on another site its levels may differ. Of the nine sites that O has, only three were calculated.", "VASP then ran HSE06 on four of the defect's structures and on the perfect cell, with the atoms held. Those are the states that were stable in r²SCAN or might become so, and the hybrid hasn't tested any other charge. The valence-band top is the perfect cell's highest level, moved by r²SCAN's step from its k-point to the true top, and the gap of 4.7 eV is HSE06's by our DFT code. These values leave out spin–orbit coupling, which narrows the ground state's gap by 0.42 eV.", "As the Fermi level rises through the gap, the defect's charge goes from +1 to −1. (+1/−1) lies 3.95 eV above the valence-band top and 0.75 eV below the conduction-band bottom. It takes more than one electron at once, but there the charge 0 lies 0.03 eV higher, so near that a negative U isn't shown.", "Counting from the valence-band top, the study from r²SCAN+rVV10's energies, in the same gap, has (+1/0) at 3.50 eV; (0/−1) unsettled at 4.28 eV. That study's energy at a charge of 0 isn't plain r²SCAN's, whose self-interaction tends to spread a carrier. The trapped electron's energy is taken from its orbital, as calculated in the same structure without that carrier.", "At a charge of +1, it has 3 Bi at 2.29 to 2.45 Å and 2 O at 2.72 to 2.76 Å, where O had 3 Bi at 2.09 to 2.25 Å and 2 O at 2.63 to 2.83 Å. At a charge of −1, it has 2 Bi at 2.28 Å and 2 O at 2.64 to 2.77 Å, where O had 3 Bi at 2.09 to 2.25 Å and 2 O at 2.63 to 2.83 Å (of which 1 Bi is now 2.99 Å away), and 2 Bi atoms have moved 0.8 to 1.0 Å away from the defect's site.", "With self-interaction taken out, the study in r²SCAN traps an electron 1.20 eV from the conduction-band bottom, at a charge of 0. Methods can differ by half an eV or more on such a carrier, even on one structure.", "The remaining notes are on the crystal's structure and ground state.", "The ground state's band edges weren't searched for again with spin–orbit coupling, so its gap with that may be too wide."], "on_the_method": {"known_error": "Twenty donors' levels were 0.13 eV from measured ones on average, but the eight deeper than 0.1 eV were 0.3 off and the worst 1.2."}}, "run_times": {"this_property": ["Our DFT code, r²SCAN single point, 2 runs (80 atoms): 17 s (12 k-points) and 36 s (48 k-points) on 16 vCPUs (AMD EPYC).", "Our DFT code, r²SCAN single point with band energies, 3 runs (80 atoms, 12 k-points): from 23 s (bands at 7 k-points) to 51 s (bands at 22 k-points) on 16 vCPUs, summing to 1.7 min.", "Our DFT code, HSE06 single point with band energies (80 atoms, 9 k-points, bands at 5 k-points): 8.7 min on 32 vCPUs (AMD EPYC).", "Our DFT code, r²SCAN single point with band energies (80 atoms, 30 k-points, bands at 4 k-points): 28 s on 16 vCPUs (Intel Xeon Platinum 8375C).", "Our DFT code, r²SCAN DFPT Γ-point phonons, permittivity and Born charges with their ground state (80 atoms, 12 k-points, further k-points of its own for the field's response): 4.8 min on 16 vCPUs (AMD EPYC).", "pydefect, finite-size charge corrections, 24 runs: 2 to 21 s each on 4 vCPUs, summing to 2.2 min.", "Its runs, timed or not, include those on the perfect crystal, and the semilocal search for the defect's structures."]}}